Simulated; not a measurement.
{"series": "CN* → C* + N* on CoSi₂(111)", "what_changes": "the layer that covers the face", "about": "These values are gathered from the members' own records, and the series may have further members that aren't given here. A pair of members is compared in the methods that have both. The methods disagree on it if two put it in opposite orders, each by more than any stated margin, and it's otherwise too close to tell if one is within that margin. Signs are counted likewise. A percentage is null where the mean size is within the margin. Agreement between methods doesn't show that they're right.", "quantities": [{"quantity": "the top above the reactants, in eV", "methods_and_checks": ["Plane-wave PAW DFT. rev-vdW-DF2 made the structures and vibrations, from starts that learned potentials proposed, and r²SCAN+rVV10, optB88-vdW and RPBE are single points on those structures. optB88-vdW is close kin to rev-vdW-DF2, so their agreement shows little. RPBE has no dispersion, so it binds large fragments too weakly, to the slab and to each other. A star marks what is adsorbed. Energies are electronic, with no zero-point energy unless they say so. PET-MAD ran with D3 dispersion. A covered cell keeps its whole layer, and no barrier to getting through that is counted. Against 15 barriers of small molecules on Ru, Rh, Ir and NiAl, derived from measurements (three are those of functionals that match molecular beams, one of them RPBE), the mean absolute error was 0.41 eV (46% of the mean size) in rev-vdW-DF2, 0.50 (55%) in r²SCAN+rVV10, 0.35 (39%) in optB88-vdW and 0.16 (18%) in RPBE. On average rev-vdW-DF2 put the 7 from the gas 0.56 eV (77%) too low, the 5 splittings on the surface 0.29 eV (31%) too low and the 3 recombinations 0.28 eV (22%) too high. In rev-vdW-DF2, 29 differences between them of over 0.2 eV (0.87 on average) were 58% off, and 86% had the right sign. So rev-vdW-DF2 missed our pass mark (0.2 eV and 25%, with differences under 50% off and 85% right in sign). RPBE met it. Trends between faces are barely tested. No measured case had a halogen, a precursor or a large ligand, or was on Mo or a silicide. That check is of clean faces. Among spectators only two values were checked, water's binding among O on Ru and CO's barrier to burning among O on Rh (with 0.44 of a layer, against the measured 0.5), and the mean absolute error was 0.18 eV (20% of the mean size) in rev-vdW-DF2, 0.33 (37%) in r²SCAN+rVV10, 0.18 (21%) in optB88-vdW and 0.27 (30%) in RPBE. These are too few for a pass."], "members": [{"member": "none", "rev-vdW-DF2": 2.29, "r²SCAN+rVV10": 2.52, "optB88-vdW": 2.33, "RPBE": 2.37}, {"member": "Si*, 18 in the cell, or 16.1 a nm²", "note": "Its own record lists doubts.", "rev-vdW-DF2": 1.78, "r²SCAN+rVV10": 1.99, "optB88-vdW": 1.83, "RPBE": 2.48}], "agreement": {"margin": 0.05, "all methods but RPBE": {"on_each_member's_sign": {"agree": 2, "disagree": 0}, "on_each_pair's_order": {"agree": 1, "disagree": 0}}, "all methods": {"on_each_member's_sign": {"agree": 2, "disagree": 0}, "on_each_pair's_order": {"agree": 0, "disagree": 1}}, "r²SCAN+rVV10 against rev-vdW-DF2": {"on_each_member's_sign": {"agree": 2, "disagree": 0}, "on_each_pair's_order": {"agree": 1, "disagree": 0}, "mean_difference": 0.22, "mean_absolute_difference_as_percent_of_the_mean_size": 10.8, "mean_absolute_difference_in_changes_between_members_as_percent_of_their_mean_size": 3.9}, "optB88-vdW against rev-vdW-DF2": {"on_each_member's_sign": {"agree": 2, "disagree": 0}, "on_each_pair's_order": {"agree": 1, "disagree": 0}, "mean_difference": 0.045, "mean_absolute_difference_as_percent_of_the_mean_size": 2.2, "mean_absolute_difference_in_changes_between_members_as_percent_of_their_mean_size": 2.0}, "RPBE against rev-vdW-DF2": {"on_each_member's_sign": {"agree": 2, "disagree": 0}, "on_each_pair's_order": {"agree": 0, "disagree": 1}, "mean_difference": 0.39, "mean_absolute_difference_as_percent_of_the_mean_size": 19.2, "mean_absolute_difference_in_changes_between_members_as_percent_of_their_mean_size": 121.6}}}]}